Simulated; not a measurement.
{"formula": "MnCrTe3", "space_group": "R-3", "property": "plasma frequency and Fermi velocity", "method": {"name": "r²SCAN+rVV10", "program": "The DFT code and BoltzTraP2 26.3.1", "known_error": "In our tests on 28 metals, its plasma frequencies missed the measured ones by 13% in the median and were mostly too high, most of all in the magnets Fe and FeSn, at 1.7 and 2.6 times the measured."}, "notes": ["BoltzTraP2 interpolated the bands from 2940 irreducible k-points. The sums over the Fermi surface are at 300 K, without spin–orbit coupling. The plasma frequency is Drude's, unscreened. All electrons are taken to have one mean free path λ, which isn't calculated. Correlations that make electrons heavier are left out.", "These are the figures of the magnetic order that is given, and can change much with that order.", "The remaining notes are on the crystal's structure and ground state.", "r²SCAN+rVV10 can give a metal moments that are too large, or that the real one lacks, and can choose the wrong order."], "structure": {"cell": {"a": 6.963, "c": 18.394}, "sites": [["Mn", "6c", 0, 0, 0.1556], ["Cr", "6c", 0, 0, 0.3417], ["Te", "18f", 0.0039, 0.3181, 0.2512]], "relaxed_in": "r²SCAN+rVV10", "starting_structure": "a calculated one from the Alexandria database"}, "values": {"plasma_frequency_eV": 2.16, "rms_fermi_velocity_1e5_m_per_s": 4.08, "resistivity_times_mean_free_path_1e-16_ohm_m2": 46.3, "lowest_plasma_frequency_eV": 2.07, "highest_plasma_frequency_eV": 2.33, "resistivity_times_mean_free_path_along_best_axis_1e-16_ohm_m2": 42.4, "resistivity_times_mean_free_path_along_worst_axis_1e-16_ohm_m2": 48.4, "spin_polarisation_of_current_percent": 84}, "ground_state": {"method": "r²SCAN+rVV10", "program": "dft", "energy_above_hull_meV_per_atom": 31, "magnetic_order": "ferromagnetic"}, "notes_on_the_results": {"notes": ["The plasma frequency is 2.07 eV in the ab plane and 2.33 along c, with a root mean square of 2.16.", "The resistivity times λ is 48.4 × 10⁻¹⁶ Ω m² in the ab plane and 42.4 along c, with a harmonic mean of 46.3.", "The mean plasma frequency is 2.07 eV for the majority spin and 0.62 eV for the minority spin, which add in squares. In these sums the two spins have 0.26 and 0.01 states per eV and atom, with root-mean-square velocities of 4.01 and 5.33 × 10⁵ m/s. With one relaxation time, the current's spin polarisation is 84%, in favour of the majority spin."]}, "run_times": {"this_property": ["r²SCAN+rVV10 single point with band energies, 14 runs (10 atoms, 7×7×7 k-mesh, spin-polarised): from 19 s (bands at 56 k-points) to 2.0 min (bands at 575 k-points) on 16 vCPUs (AMD EPYC), summing to 11 min.", "BoltzTraP2, band interpolation and Boltzmann transport, 5 runs (10 atoms, 8 bands): from 4 s (56 irreducible k-points) to 64 s (2,940 irreducible k-points) on 4 vCPUs (AMD EPYC), summing to 84 s.", "Together these used 3.2 vCPU-hours."]}}